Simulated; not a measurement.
{"formula": "LaYGaAl", "space_group": "Amm2", "property": "magnetic ground state among collinear orders", "method": {"name": "r²SCAN", "program": "dft", "known_error": "On metals with no moment on V to Ni or in an f shell in our tests, it told rightly whether a magnet has a net moment or is an antiferromagnet in 4 of 7, gave moments to 7 of 18 that have no magnetic order, and made weak magnets' moments several times too large. Its competing phases and elements may have used any of our builds. Put on one zero, their energies agreed within 0.13 meV per atom in nine of ten, but about one magnetic run in fifty ended in another state."}, "notes": ["The moments are spins alone, and a site's is that within a sphere whose radius is about 0.4 of its atom's shortest bond.", "The polarisation is averaged over about 0.1 eV."], "caution": "Some of these results are doubtful; see the notes after them.", "values": {"magnetic_order": "ferromagnetic", "kind_of_order_is_decided_in_this_method": false, "net_moment_μB_per_formula_unit": 0.39, "magnetisation_T": 0.043, "site_moments_μB": {"La": 0.06, "Y": 0.08}, "spin_polarisation_at_fermi_level_percent": 6, "list_of_orders": [{"order": "parallel spins", "energy_meV_per_magnetic_atom": 0}, {"order": "no moments", "energy_meV_per_magnetic_atom": 4.2}]}, "structure": {"cell": {"a": 4.211, "b": 4.508, "c": 11.361}, "sites": [["La", "2a", 0, 0, 0], ["Y", "2b", 0.5, 0, 0.2766], ["Ga", "2b", 0.5, 0, 0.5751], ["Al", "2a", 0, 0, 0.7116]], "relaxed_in": "r²SCAN", "starting_structure": "a calculated one from the Alexandria database"}, "ground_state": {"method": "r²SCAN", "program": "dft", "energy_above_hull_meV_per_atom": 41}, "notes_on_the_results": {"notes": ["By their coarse meshes of k-points, the list's energies can be several meV off.", "The magnetic order is undecided, since the lowest states are too close to rank with confidence. One of them has no moments, and the values are for another. DFT often gives a metal weak moments that the real one lacks, so this one's may not be real.", "No state is clearly lower than this one, of those found from six collinear starts. The list's distances and energies, per La or Y atom, are from rougher runs with fewer k-points, on the structure relaxed from parallel spins. With the two compared states relaxed and with the full k-points, the best other state lies 3.2 meV per La or Y atom higher. One rougher run, whose opposed spins are slight within the atomic spheres, ended 0.1 meV per La or Y atom above parallel spins, and isn't counted among the other states."]}}